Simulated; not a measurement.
{"formula": "C6H4Br2S", "space_group": "P2_1/c", "property": "band gap under pressure", "method": {"name": "r²SCAN+rVV10, from cells of slightly less and more volume with the shape and atoms relaxed, at 0 K", "program": "dft", "known_error": "In our tests of r²SCAN on nine mostly stiff crystals without moments, the gap's dE/d ln V was on average 1.0 eV from the measured one and its dE/dP 7 meV per GPa, though a soft crystal's error per GPa can be many times that."}, "notes": ["Its molecules, chains or layers are only weakly bound to one another, so the modulus, and any slope per GPa, is rough.", "The remaining notes are on the crystal's structure and ground state.", "In a crystal of molecules, the gap in r²SCAN+rVV10 was typically 35 to 45% narrower than by G₀W₀ in our tests."], "values": {"gap_slope_with_pressure_meV_per_GPa": -116, "gap_slope_with_log_volume_eV": 1.28, "least_direct_gap_slope_with_log_volume_eV": 1.25, "hydrostatic_bulk_modulus_GPa": 11.1}, "structure": {"cell": {"a": 9.603, "b": 7.061, "c": 11.358, "beta": 109.79}, "sites": [["C", "4e", 0.0489, 0.1927, 0.4292], ["C", "4e", 0.0977, 0.7461, 0.0776], ["C", "4e", 0.1755, 0.2466, 0.0229], ["C", "4e", 0.2296, 0.7061, 0.1635], ["C", "4e", 0.2813, 0.0741, 0.4056], ["C", "4e", 0.3075, 0.1871, 0.5089], ["H", "4e", 0.101, 0.6642, 0.5006], ["H", "4e", 0.171, 0.1584, 0.0995], ["H", "4e", 0.361, 0.0051, 0.3719], ["H", "4e", 0.417, 0.2212, 0.5725], ["S", "4e", 0.0965, 0.0488, 0.3248], ["Br", "4e", 0.2573, 0.5508, 0.3042], ["Br", "4e", 0.4063, 0.6907, 0.6526]], "relaxed_in": "r²SCAN+rVV10", "starting_structure": "a measured one from the Crystallography Open Database"}, "ground_state": {"method": "r²SCAN+rVV10", "program": "dft", "energy_above_hull_meV_per_atom": 248, "band_gap_eV": 2.74, "magnetic_order": "none"}, "notes_on_the_results": {"notes": ["With 2% less and more volume (steps of 0.02 in ln V), and the shape and atoms relaxed, the pressure changes by +0.24 and −0.20 GPa, which is a bulk modulus of 11.1 GPa. Each 1% of volume changes a by 0.23%, b by 0.39% and c by 0.34%, and the angles too.", "The r²SCAN+rVV10 gap changes by −26 meV when squeezed and by +26 meV when stretched, so dE/d ln V is 1.28 eV and dE/dP is −115.8 meV per GPa.", "The least direct gap changes by −25 meV when squeezed and by +25 meV when stretched, so its dE/d ln V is 1.25 eV and its dE/dP is −112.4 meV per GPa."]}, "run_times": {"this_property": ["r²SCAN+rVV10 relaxation in a fixed cell, 9 runs (52 atoms, 60 k-points): from 17 s (3 steps) to 1.9 min (8 steps) on 16 vCPUs, summing to 7.3 min.", "r²SCAN+rVV10 single point with band energies, 3 runs (52 atoms, 18 k-points): from 17 s to 28 s (both of those: bands at 26 k-points) on 16 vCPUs (Intel Xeon), summing to 65 s.", "Together these used 2.2 vCPU-hours."]}}